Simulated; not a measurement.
{"formula": "Ca2Bi2O7", "space_group": "Imma", "property": "Seebeck coefficient against doping and temperature", "of": {"carriers": "holes"}, "method": {"name": "Boltzmann equation at a constant relaxation time, on HSE06's bands with spin–orbit coupling, as our own script fitted them to its levels and r²SCAN's", "program": "The DFT code and BoltzTraP2 26.3.1"}, "notes": ["BoltzTraP2 interpolated the bands from 186 k-points that symmetry leaves distinct, and misses further points near the edges by about 3 meV.", "Each mass is that of one parabolic band with as many holes and the same conductivity or Seebeck coefficient.", "The values without an axis are for grains of all orientations side by side.", "While one sign of carrier conducts, the coefficient depends on how the relaxation time changes with energy, and not on its length. The second set of values has scattering in proportion to the density of states, which in doped crystals missed measurements by more, nearly always falling short, and sometimes had the wrong sign.", "Doping only moves the Fermi level in the static crystal's bands, which is crude at 10²¹ per cm³. Phonon drag and polarons are left out, and whether the crystal can be so doped or so heated isn't calculated."], "caution": "Some of these results are doubtful; see the notes after them.", "structure": {"cell": {"a": 7.655, "b": 10.629, "c": 7.642}, "sites": [["Ca", "4a", 0, 0, 0], ["Ca", "4c", 0.25, 0.25, 0.25], ["Bi", "4b", 0, 0, 0.5], ["Bi", "4d", 0.25, 0.25, 0.75], ["O", "4e", 0, 0.25, 0.8531], ["O", "8h", 0, 0.0971, 0.2641], ["O", "16j", 0.2177, 0.1182, 0.5525]], "relaxed_in": "r²SCAN", "starting_structure": "a guess, made by putting other elements into another crystal's structure, and relaxing or resizing it with learned potentials"}, "values": {"net_doping_per_cm3": [1e+18, 1e+19, 1e+20, 1e+21], "seebeck_coefficient_microvolt_per_K": {"300 K": [723, 525, 330, 155], "600 K": [810, 612, 414, 220], "900 K": [849, 651, 452, 255]}, "seebeck_coefficient_with_scattering_by_density_of_states_microvolt_per_K": {"300 K": [629, 432, 240, 88], "600 K": [749, 551, 354, 170], "900 K": [805, 609, 411, 218]}, "seebeck_coefficient_by_axis_microvolt_per_K": {"a": {"300 K": [740, 542, 346, 168], "600 K": [834, 636, 438, 244], "900 K": [877, 678, 480, 284]}, "b": {"300 K": [717, 519, 323, 144], "600 K": [795, 596, 398, 203], "900 K": [830, 632, 434, 236]}, "c": {"300 K": [727, 529, 335, 166], "600 K": [822, 624, 426, 233], "900 K": [860, 662, 464, 267]}}, "conductivity_over_relaxation_time_1e18_per_ohm_m_s": {"300 K": [0.011, 0.11, 1.1, 9.4], "600 K": [0.0075, 0.075, 0.74, 6.9], "900 K": [0.0057, 0.057, 0.56, 5.4]}, "conductivity_over_relaxation_time_by_axis_1e18_per_ohm_m_s": {"a": {"300 K": [0.0032, 0.032, 0.32, 2.9], "600 K": [0.0025, 0.025, 0.25, 2.4], "900 K": [0.0021, 0.021, 0.21, 2.1]}, "b": {"300 K": [0.018, 0.18, 1.8, 15], "600 K": [0.011, 0.11, 1.1, 9.8], "900 K": [0.0076, 0.076, 0.76, 7.0]}, "c": {"300 K": [0.013, 0.13, 1.2, 11], "600 K": [0.0091, 0.09, 0.9, 8.5], "900 K": [0.0072, 0.072, 0.72, 6.9]}}, "fermi_level_below_the_valence_band_top_eV": {"300 K": [-0.15, -0.09, -0.03, 0.04], "600 K": [-0.37, -0.25, -0.13, -0.01], "900 K": [-0.61, -0.44, -0.26, -0.07]}, "conductivity_mass_in_electron_masses": {"300 K": [2.5, 2.5, 2.6, 3.0], "600 K": [3.8, 3.8, 3.8, 4.1], "900 K": [5.0, 5.0, 5.0, 5.3]}, "seebeck_mass_in_electron_masses": {"300 K": [5.9, 5.9, 6.0, 6.4], "600 K": [5.8, 5.8, 5.8, 5.7], "900 K": [5.2, 5.2, 5.2, 5.1]}, "highest_power_factor_over_relaxation_time_1e10_W_per_m_K2_s": {"300 K": 22, "600 K": 33, "900 K": 35}, "doping_at_that_power_factor_per_cm3": {"300 K": 1e+21, "600 K": 1e+21, "900 K": 1e+21}, "seebeck_coefficient_at_that_power_factor_microvolt_per_K": {"300 K": 157, "600 K": 220, "900 K": 255}, "gap_of_these_bands_eV": 1.93}, "ground_state": {"method": "r²SCAN", "program": "dft", "energy_above_hull_meV_per_atom": 0, "magnetic_order": "none"}, "notes_on_the_results": {"notes": ["The bands are r²SCAN's, corrected by a fit to HSE06's own levels at 60 k-points. Near the edges the fit misses a point that is left out of it by about 28 meV, on average.", "The bands have a gap of 1.93 eV, against a gap of 1.04 eV in r²SCAN with spin–orbit coupling.", "Within 0.3 eV of their top, the valence bands have maxima at Γ (one valley), at a point near k = (0, 0, 0.33) (2 valleys), at the zone-boundary point k = (0, 1, 0) (one valley, 0.10 eV lower), at a point near k = (0, 0, 0.22) (2 valleys, 0.16 eV lower) and further off at other points. Here k is in the reciprocal axes of the conventional cell. Near the valence band's top the fit misses one of HSE06's own levels by 115 meV, so a valley there may be only the fit's, and the holes' masses and coefficients may be well off. Valleys with a barrier of under 15 meV between them count as one.", "The highest power factor is sought among the dopings of 10¹⁷ to 10²¹ per cm³ that give the coefficient the carriers' own sign, and leave the Fermi level within 0.5 eV of the gap. At 600 and 900 K it is still rising at one of those limits.", "The remaining notes are on the crystal's structure and ground state.", "At its size, the gap in r²SCAN is typically 20 to 40% too narrow, by our tests, and can be under half the real one."], "on_the_method": {"known_error": "In our only tests with gaps over 1 eV in r²SCAN, on three oxides and TiCoSb, whose gaps reach 2.2 eV, it fell short of all 14 measured coefficients, typically by a third."}}, "run_times": {"this_property": ["r²SCAN+SOC single point with band energies, 7 runs (22 atoms, 3×3×3 k-mesh): from 14 s (bands at 6 k-points) to 64 s (bands at 65 k-points) on 16 vCPUs (AMD EPYC), summing to 4.9 min.", "Gaussian-process model of a hybrid's correction to the bands, 5 runs: 1 to 4 s each on 4 vCPUs (Intel Xeon), summing to 13 s.", "HSE06+SOC single point with band energies, 8 runs (22 atoms, 16 k-points, light settings): from 1.9 min (bands at 6 k-points) to 2.4 min (bands at 9 k-points) on 32 vCPUs (AMD EPYC), summing to 17 min.", "BoltzTraP2, band interpolation and Boltzmann transport (22 atoms, 19 bands, 186 irreducible k-points): 8 s on 4 vCPUs (Intel Xeon).", "BoltzTraP2, band interpolation and search for valleys (22 atoms, 19 bands, 186 irreducible k-points): 3 s on 4 vCPUs (Intel Xeon).", "Together these used 10 vCPU-hours."]}}